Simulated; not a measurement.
{"formula": "Mg2CuIn2", "space_group": "Ibam", "property": "relaxed structure and formation energy", "method": {"name": "r²SCAN", "program": "dft", "known_error": "On alloys and other crystals with few anions or none in our tests, it missed measured formation enthalpies by 0.05 eV per atom and volumes by 1.5% on average. Its competing phases and elements may have used any of our builds. Put on one zero, their energies agreed within 0.13 meV per atom in nine of ten, but about one magnetic run in fifty ended in another state."}, "notes": ["A learned potential took the relaxation's first steps, and DFT finished it. No distortion of lower symmetry was looked for, except any that an order of spins or orbitals brings, so the crystal may be unstable against one.", "The hull is built from a list of measured and predicted phases of these elements, in the same method. Most of those were relaxed by a learned potential and then loosely by DFT, which in a few left the potential's cell as it was.", "In our tests the cohesive energies of 22 transition metals missed by 0.4 eV per atom on average, and a compound carries its elements' errors in proportion.", "The states at the Fermi level are averaged over about 0.1 eV.", "The formation energy is relative to hcp Mg, fcc Cu and tetragonal In.", "Our list of phases has no other structure of this formula, so none was compared."], "caution": "Some of these results are doubtful; see the notes after them.", "structure": {"cell": {"a": 6.258, "b": 12.204, "c": 5.514}, "sites": [["Mg", "8j", 0.1685, 0.4115, 0], ["Cu", "4a", 0, 0, 0.25], ["In", "8j", 0.1766, 0.169, 0]], "relaxed_in": "r²SCAN", "before_relaxation": {"source": "a calculated one from the Alexandria database", "space_group": "Ibam", "cell": {"a": 6.177, "b": 12.413, "c": 5.662}, "sites": [["Mg", "8j", 0.1671, 0.4113, 0], ["Cu", "4a", 0, 0, 0.25], ["In", "8j", 0.1736, 0.171, 0]]}}, "values": {"formation_energy_eV_per_atom": -0.049, "energy_above_hull_meV_per_atom": 83, "cohesive_energy_eV_per_atom": 2.47, "band_gap_eV": 0.0, "states_at_fermi_level_per_eV_per_atom": 0.39, "unenhanced_sommerfeld_coefficient_mJ_per_K2_per_mol_of_atoms": 0.93, "density_g_per_cm3": 5.39, "volume_Å3_per_atom": 21.06, "magnetic_order": "none", "dimensions_of_bonding": 3, "is_polar": false, "nearest_neighbours_Å": {"Mg–Cu": 2.71, "Cu–In": 2.72}, "neighbours": {"Mg": "2 Cu at 2.71 Å, 6 In at 2.96 to 3.33 Å and 5 Mg (1 at 3.02, 2 at 3.47 and 2 at 3.50 Å)", "Cu": "4 Mg at 2.71 Å, 4 In at 2.72 Å and 2 Cu at 2.76 Å", "In": "2 Cu at 2.72 Å, 6 Mg at 2.96 to 3.33 Å and 4 In (2 at 3.52 and 2 at 3.53 Å)"}, "lowest_mixture_of_other_formulas": [{"formula": "MgIn", "space_group": "P4/mmm", "share_of_atoms": 0.56, "formation_energy_eV_per_atom": -0.136, "structure_is_from": "the Materials Project"}, {"formula": "Mg2Cu3In", "space_group": "P6_3/mmc", "share_of_atoms": 0.24, "formation_energy_eV_per_atom": -0.133, "structure_is_by_analogy": true}, {"formula": "MgCu2In2", "space_group": "P-3m1", "share_of_atoms": 0.2, "formation_energy_eV_per_atom": -0.12, "structure_is_by_analogy": true}], "energy_above_that_mixture_meV_per_atom": 83}, "notes_on_the_results": {"notes": ["In a separate calculation of its elastic constants at 0 K, a strain lowered the structure's energy, so it came out mechanically unstable. These values are for it undistorted.", "No moments survive from a start with parallel spins."]}, "run_times": {"relaxation_and_ground_state": ["The learned potential PET-MAD, first guess at the structure, which DFT may not use (10 atoms): 13 s on 4 vCPUs (AMD EPYC).", "r²SCAN single point, 4 runs (10 atoms): from 10 s (147 k-points, light settings) to 21 s (432 k-points) on 4 vCPUs (AMD EPYC), summing to 62 s.", "r²SCAN relaxation, 2 runs (10 atoms): 11 s (432 k-points, 4 steps) and 14 s (200 k-points, 8 steps) on 16 vCPUs (AMD EPYC).", "r²SCAN single point with band energies (10 atoms, 240 k-points, bands at 171 k-points): 10 s on 16 vCPUs (AMD EPYC).", "Together these used 14 vCPU-minutes."]}}